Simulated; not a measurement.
{"material": "amorphous SiO₂/largely crystalline HfO₂ with an oxide layer of 75% La and 25% Tc", "family": "dipole layers between amorphous silica and largely crystalline hafnia", "design": {"dopant": "La", "codopant": "Tc", "share": 25}, "added_cations_1e14_per_cm2": {"La": 5.44, "Tc": 1.81}, "method": "Learned potentials made this structure. NEP89 quenched the two films, and PET-MAD relaxed them, and then, with every mass set to 25 u, melted the middle of the stack at 5000 K, held it at 3200 K for 4.5 ps, cooled it to 1400 K in 9 ps and then to 100 K, and relaxed it. r²SCAN at 500 eV (PAW, Γ point, dipole correction) then relaxed it for up to 12 steps, towards 0.12 eV/Å. Atoms tagged 0 stayed where the potentials put them, and those tagged 2 moved as one body. The undoped stacks' and crystalline oxides' values were calculated beforehand in the DFT code, with the same PAW files. A threshold shift is the vacuum step of a blank, which is the same stack with a layer of HfO₂, less this stack's. In trials with Tc alone, no chain of bonds joined the silica to the hafnia in 8 of 11 cells. The shift of such a cell is that of two separate faces with the oxide between them, and not of a bonded gate stack.", "check_against_measurements": "This method missed its check: for six elements, differences between mean shifts were 0.32 V off, where 0.25 was allowed and predicting no change gives 0.44. That supports a large change's direction, and not its size. The other quantities are unchecked. No measured shift was compared for Tc.", "limits": "There is no silicon channel, gate metal or fixed charge, and the layer was put at the interface by hand. The potentials have no explicit long-range electrostatics. PET-MAD's energies favour large dipoles more than r²SCAN's do, so it probably exaggerates differences between layers. The slab's free faces can set its gap. The melt's height is fixed by an assumed volume for each oxide, which the added thickness mostly repeats.", "note": "This is one small glass. Its step scatters from glass to glass by 0.6 to 1.2 V, depending on the layer, so only the mean of many is a prediction. A state's shares are as the DFT code divides it among the atoms, and another division would give other shares.", "zero_of_the_shifts": "The blank only adds HfO₂ to HfO₂, which should shift nothing, yet its vacuum step lies 0.26 ± 0.05 V from that of the stack with no layer, for an unknown cause. So the zero of these shifts is unsure by about that much, and those from the blank were mostly more negative than the measured ones.", "threshold_shift_of_all_cells_V": {"mean": -0.511, "standard_error": 0.071, "cells": 113, "mean_from_the_stack_with_no_layer": -0.247}, "r2SCAN": {"vacuum_step_hafnia_less_silica_eV": -0.896, "slab_gap_eV": 1.222, "highest_filled_state_shares": {"Si": 0.0, "O": 0.94, "Hf": 0.06, "La": 0.0, "Tc": 0.0}, "lowest_empty_state_shares": {"Si": 0.0, "O": 0.47, "Hf": 0.02, "La": 0.01, "Tc": 0.5}, "threshold_shift_V": -1.021, "largest_force_left_eV_per_angstrom": 0.114, "dopants": {"La": {"effective_coordination_number": 4.71, "oxygen_bond_angstrom": 2.362, "share_of_its_oxygens_on_Si": 0.48, "share_of_its_oxygens_on_Hf": 0.4}, "Tc": {"effective_coordination_number": 4.07, "oxygen_bond_angstrom": 1.744, "share_of_its_oxygens_on_Si": 0.0, "share_of_its_oxygens_on_Hf": 0.62}}, "Si_O_Si_bridges": 42, "oxygens_on_one_Si": 12, "O_O_bonds": 0}, "structure_from_the_learned_potentials": {"cell_angstrom": [10.5, 10.5, 30.0], "elements": "Si Si O O Si O Si O O O O O Si O O O Si O O O O Si O O Si O O O O O Si O O O O O O Si O O Si O O O Si O O O O O O Si O Si O O O Si O Si Si O Si Si Si Si Si O Si O Si O O O O Hf O Hf O O Hf O O Hf Hf Hf O Hf Hf O Hf O O O O O O O O Hf Hf O O O Hf Hf O Hf O O O O O Hf O O Hf Hf O O O Hf O O O O O Hf O O O Hf Hf O O O O Hf Hf Hf O O O O O O O O O O O La La O O O O O La Tc O Tc La O La O La O", "tags": "111011001010100101001111001110011000111011100111001000000111101000000110222122221111121121111222212122212212221121122211112111211122212211212121111111111111111111111111", "positions_angstrom": [[2.246, 6.527, 14.381], [9.69, 3.672, 11.51], [0.627, 6.481, 14.61], [8.092, 8.083, 7.692], [0.178, 2.649, 8.948], [7.002, 6.805, 10.923], [3.524, 4.917, 7.717], [3.116, 3.634, 6.773], [1.24, 9.496, 9.832], [4.098, 6.416, 5.225], [4.077, 3.082, 11.257], [0.769, 2.7, 5.796], [10.411, 8.912, 10.672], [2.774, 8.664, 6.195], [2.64, 6.227, 7.358], [7.708, 1.495, 9.587], [5.498, 5.743, 5.857], [0.115, 3.694, 10.155], [1.29, 6.825, 5.269], [4.812, 10.078, 5.789], [3.39, 8.301, 10.45], [4.421, 4.5, 10.489], [2.635, 4.937, 14.43], [3.406, 0.486, 10.648], [6.309, 0.128, 5.983], [5.06, 5.32, 7.364], [5.06, 7.918, 12.385], [3.987, 5.786, 11.344], [3.417, 4.497, 9.236], [6.863, 2.955, 7.427], [2.055, 2.389, 6.752], [5.233, 1.865, 9.325], [2.631, 7.248, 12.954], [10.346, 6.828, 7.61], [1.585, 2.335, 8.31], [8.13, 5.674, 8.704], [0.228, 8.4, 12.134], [9.002, 1.048, 10.412], [5.615, 1.145, 12.038], [6.619, 6.899, 5.801], [9.841, 8.519, 18.127], [10.274, 1.21, 9.484], [9.626, 7.719, 9.861], [3.594, 10.123, 8.224], [2.75, 7.057, 5.964], [8.385, 4.578, 11.145], [5.988, 4.568, 10.054], [9.172, 10.037, 10.893], [6.418, 1.572, 5.224], [9.166, 7.465, 5.369], [9.074, 2.084, 11.702], [3.431, 10.082, 6.618], [10.021, 4.987, 5.859], [7.791, 7.989, 6.084], [2.642, 0.963, 6.254], [6.151, 4.342, 5.25], [6.517, 0.387, 7.568], [3.699, 7.341, 11.75], [2.874, 7.318, 15.653], [2.882, 9.713, 9.743], [4.655, 1.549, 10.82], [9.66, 3.036, 7.779], [7.38, 5.403, 10.19], [9.029, 7.041, 8.531], [10.364, 6.546, 5.999], [6.956, 3.012, 5.793], [6.589, 1.735, 8.454], [8.534, 3.008, 5.397], [9.867, 3.431, 6.204], [0.078, 4.106, 12.719], [6.608, 7.494, 12.373], [7.341, 9.453, 5.531], [6.073, 7.443, 24.77], [8.466, 9.192, 22.763], [3.266, 0.442, 24.717], [2.955, 2.927, 17.514], [5.744, 2.193, 22.959], [9.882, 0.439, 23.248], [6.073, 0.443, 24.77], [3.216, 9.194, 22.76], [0.507, 0.925, 19.153], [4.258, 9.836, 17.591], [1.515, 2.749, 19.785], [3.202, 2.082, 20.702], [0.183, 4.242, 19.205], [7.217, 9.192, 24.347], [8.621, 8.589, 19.174], [8.238, 2.243, 20.595], [4.631, 7.443, 23.243], [9.434, 1.954, 15.773], [4.002, 9.654, 19.734], [6.788, 3.025, 15.462], [5.908, 9.236, 19.423], [5.744, 5.692, 22.958], [3.215, 2.194, 22.761], [0.824, 0.439, 24.773], [3.215, 5.696, 22.761], [8.692, 4.465, 16.843], [8.514, 3.944, 24.722], [8.043, 5.76, 20.743], [1.969, 5.69, 24.348], [6.073, 3.944, 24.772], [0.494, 9.191, 22.96], [9.525, 2.447, 18.733], [7.218, 5.692, 24.348], [1.969, 2.19, 24.348], [4.353, 3.742, 21.066], [7.218, 2.192, 24.348], [0.823, 3.941, 24.776], [3.264, 3.942, 24.716], [6.546, 8.066, 17.089], [3.174, 7.889, 20.002], [8.465, 2.194, 22.764], [5.536, 3.937, 19.432], [9.227, 9.937, 14.43], [3.265, 7.443, 24.719], [9.881, 7.44, 23.248], [4.632, 3.944, 23.244], [2.234, 0.23, 19.877], [7.054, 3.993, 20.948], [9.679, 3.987, 21.031], [1.275, 7.266, 20.582], [0.493, 5.69, 22.961], [6.972, 2.684, 18.787], [6.946, 7.333, 21.215], [9.889, 7.284, 21.196], [0.493, 2.191, 22.963], [7.912, 6.193, 17.527], [1.57, 5.532, 19.907], [0.734, 7.894, 18.767], [0.825, 7.44, 24.773], [1.97, 9.189, 24.347], [9.881, 3.94, 23.249], [4.114, 4.666, 18.115], [8.514, 7.443, 24.723], [8.514, 0.441, 24.721], [7.214, 0.636, 20.877], [7.48, 9.166, 20.682], [4.633, 0.444, 23.245], [8.109, 2.57, 17.078], [5.744, 9.193, 22.957], [9.888, 0.783, 20.857], [8.465, 5.694, 22.763], [4.426, 0.489, 21.16], [1.533, 1.497, 17.406], [9.241, 5.724, 19.039], [1.379, 4.404, 17.425], [3.939, 2.559, 15.942], [1.472, 2.123, 14.416], [7.106, 0.391, 17.416], [4.214, 2.207, 18.955], [3.494, 2.895, 13.817], [2.827, 6.454, 17.717], [5.626, 4.359, 13.44], [9.305, 7.606, 16.885], [5.827, 9.988, 15.333], [7.091, 6.558, 13.6], [6.645, 5.681, 18.985], [7.486, 0.445, 13.43], [5.946, 9.674, 17.02], [8.464, 4.531, 14.076], [6.839, 4.648, 14.607], [0.587, 0.379, 15.51], [10.268, 10.047, 17.77], [0.247, 4.054, 15.003], [7.443, 8.85, 12.621], [9.361, 7.732, 13.811], [6.472, 5.676, 15.999]]}, "structure_after_r2SCAN": {"cell_angstrom": [10.5, 10.5, 30.0], "elements": "Si Si O O Si O Si O O O O O Si O O O Si O O O O Si O O Si O O O O O Si O O O O O O Si O O Si O O O Si O O O O O O Si O Si O O O Si O Si Si O Si Si Si Si Si O Si O Si O O O O Hf O Hf O O Hf O O Hf Hf Hf O Hf Hf O Hf O O O O O O O O Hf Hf O O O Hf Hf O Hf O O O O O Hf O O Hf Hf O O O Hf O O O O O Hf O O O Hf Hf O O O O Hf Hf Hf O O O O O O O O O O O La La O O O O O La Tc O Tc La O La O La O", "tags": "111011001010100101001111001110011000111011100111001000000111101000000110222122221111121121111222212122212212221121122211112111211122212211212121111111111111111111111111", "positions_angstrom": [[2.361, 6.558, 14.321], [9.639, 3.69, 11.486], [0.759, 6.601, 14.642], [8.092, 8.083, 7.692], [0.179, 2.645, 8.944], [7.024, 6.816, 10.853], [3.524, 4.917, 7.717], [3.116, 3.634, 6.773], [1.277, 9.484, 9.832], [4.098, 6.416, 5.225], [4.085, 3.117, 11.232], [0.769, 2.7, 5.796], [10.432, 8.913, 10.656], [2.774, 8.664, 6.195], [2.64, 6.227, 7.358], [7.706, 1.487, 9.597], [5.498, 5.743, 5.857], [0.114, 3.672, 10.167], [1.29, 6.825, 5.269], [4.812, 10.078, 5.789], [3.51, 8.371, 10.473], [4.398, 4.536, 10.46], [2.624, 4.95, 14.22], [3.386, 0.537, 10.634], [6.309, 0.128, 5.983], [5.06, 5.32, 7.364], [5.169, 7.806, 12.449], [3.993, 5.814, 11.325], [3.37, 4.511, 9.233], [6.863, 2.955, 7.427], [2.055, 2.389, 6.752], [5.232, 1.871, 9.316], [2.684, 7.354, 12.921], [10.346, 6.828, 7.61], [1.585, 2.335, 8.31], [8.13, 5.674, 8.704], [0.27, 8.415, 12.114], [9.022, 1.044, 10.391], [5.577, 1.191, 12.049], [6.619, 6.899, 5.801], [10.136, 8.74, 18.156], [10.277, 1.191, 9.445], [9.638, 7.728, 9.85], [3.594, 10.123, 8.224], [2.75, 7.057, 5.964], [8.295, 4.491, 11.077], [5.946, 4.593, 9.993], [9.193, 10.039, 10.889], [6.418, 1.572, 5.224], [9.166, 7.465, 5.369], [9.111, 2.075, 11.689], [3.431, 10.082, 6.618], [10.021, 4.987, 5.859], [7.791, 7.989, 6.084], [2.642, 0.963, 6.254], [6.151, 4.342, 5.25], [6.517, 0.387, 7.568], [3.782, 7.374, 11.751], [3.14, 7.245, 15.556], [2.91, 9.734, 9.745], [4.645, 1.579, 10.806], [9.66, 3.036, 7.779], [7.351, 5.393, 10.144], [9.029, 7.041, 8.531], [10.364, 6.546, 5.999], [6.956, 3.012, 5.793], [6.589, 1.735, 8.454], [8.534, 3.008, 5.397], [9.867, 3.431, 6.204], [-0.06, 4.28, 12.69], [6.732, 7.446, 12.342], [7.341, 9.453, 5.531], [6.336, 7.802, 24.733], [8.728, 9.55, 22.725], [3.528, 0.801, 24.68], [3.154, 3.198, 17.474], [6.007, 2.551, 22.922], [10.145, 0.798, 23.211], [6.336, 0.802, 24.733], [3.479, 9.552, 22.723], [0.764, 1.216, 19.142], [4.476, 10.061, 17.623], [1.753, 3.026, 19.761], [3.462, 2.407, 20.668], [0.441, 4.53, 19.185], [7.48, 9.55, 24.31], [8.865, 8.797, 19.142], [8.465, 2.567, 20.604], [4.894, 7.801, 23.206], [9.436, 2.122, 15.752], [4.252, 9.948, 19.758], [6.69, 3.434, 15.893], [6.193, 9.617, 19.36], [6.007, 6.05, 22.921], [3.478, 2.552, 22.724], [1.086, 0.798, 24.736], [3.478, 6.054, 22.724], [8.933, 4.723, 16.768], [8.776, 4.302, 24.685], [8.298, 6.091, 20.706], [2.232, 6.048, 24.311], [6.336, 4.302, 24.734], [0.757, 9.55, 22.923], [9.744, 2.746, 18.734], [7.481, 6.05, 24.311], [2.231, 2.549, 24.311], [4.59, 4.084, 21.012], [7.481, 2.55, 24.311], [1.086, 4.299, 24.739], [3.527, 4.301, 24.679], [6.87, 8.371, 17.133], [3.451, 8.174, 20.05], [8.728, 2.552, 22.726], [5.763, 4.261, 19.39], [9.31, 10.051, 14.376], [3.528, 7.802, 24.682], [10.144, 7.799, 23.211], [4.895, 4.302, 23.207], [2.504, 0.522, 19.811], [7.3, 4.346, 20.921], [9.938, 4.32, 21.013], [1.586, 7.5, 20.647], [0.756, 6.049, 22.924], [7.171, 2.944, 18.843], [7.189, 7.68, 21.158], [10.171, 7.635, 21.159], [0.756, 2.549, 22.926], [8.198, 6.49, 17.492], [1.834, 5.79, 19.904], [1.022, 8.134, 18.804], [1.088, 7.799, 24.736], [2.233, 9.548, 24.31], [10.144, 4.299, 23.212], [4.358, 4.938, 18.022], [8.777, 7.801, 24.686], [8.777, 0.8, 24.684], [7.466, 0.947, 20.886], [7.799, 9.492, 20.67], [4.896, 0.802, 23.208], [8.316, 2.861, 17.174], [6.006, 9.552, 22.92], [10.134, 1.078, 20.844], [8.728, 6.053, 22.726], [4.685, 0.834, 21.124], [1.656, 1.822, 17.348], [9.502, 5.991, 18.993], [1.6, 4.68, 17.401], [4.038, 2.723, 15.866], [1.491, 2.21, 14.317], [7.39, 0.669, 17.49], [4.437, 2.52, 18.909], [3.536, 2.917, 13.735], [3.027, 6.713, 17.704], [5.522, 4.538, 13.717], [9.63, 7.87, 16.867], [6.057, 10.278, 15.448], [7.367, 6.446, 13.45], [6.904, 5.981, 18.916], [7.553, 0.457, 13.359], [6.212, 9.956, 17.14], [8.296, 4.113, 14.008], [6.887, 4.758, 14.71], [0.603, 0.554, 15.524], [10.533, 10.282, 17.819], [0.312, 4.164, 14.932], [7.505, 8.833, 12.63], [9.481, 7.828, 13.846], [6.846, 6.085, 15.893]]}, "run_times": ["melt and quench of 2 cells with the learned potential PET-MAD, 64 runs (168 atoms): 2,134 to 11,784 s each on 4 vCPUs (AMD EPYC, Intel Xeon).", "r²SCAN relaxation, 128 runs (168 atoms): 155 to 1,141 s each on 16 vCPUs (AMD EPYC, Intel Xeon).", "HSE06 single point, 4 runs (168 atoms): 984 to 2,833 s each on 16 vCPUs (AMD EPYC, Intel Xeon)."]}